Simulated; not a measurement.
{"formula": "Ba3YTi2O9", "space_group": "P-3m1", "property": "magnetic ground state among collinear orders", "method": {"name": "r²SCAN", "program": "dft", "known_error": "On oxides and halides that come out as metals without a U in our tests, it told rightly whether a magnet has a net moment or is an antiferromagnet in 25 of 44, and gave moments to 32 of 38 that have no magnetic order. Its competing phases and elements may have used any of our builds. Put on one zero, their energies agreed within 0.13 meV per atom in nine of ten, but about one magnetic run in fifty ended in another state."}, "notes": ["The moments are spins alone, and a site's is that within a sphere whose radius is about 0.4 of its atom's shortest bond.", "A label such as O1 counts that element's sites, in the structure's order.", "r²SCAN can give a metal moments that are too large, or that the real one lacks, and can choose the wrong order."], "caution": "Some of these results are doubtful; see the notes after them.", "values": {"magnetic_order": "ferromagnetic", "kind_of_order_is_decided_in_this_method": false, "net_moment_μB_per_formula_unit": 1.0, "magnetisation_T": 0.055, "site_moments_μB": {"O1": 0.23, "O2": 0.06}, "spin_polarisation_at_fermi_level_percent": -99, "whole_band_gap_of_the_insulating_spin_eV": 3.36, "list_of_orders": [{"order": "parallel spins", "energy_meV_per_magnetic_atom": 0}, {"order": "spins opposed in all of the O1–O1 pairs at 7.20 Å", "energy_meV_per_magnetic_atom": 3.7}, {"order": "no moments", "energy_meV_per_magnetic_atom": 23}]}, "structure": {"cell": {"a": 5.834, "c": 7.204}, "sites": [["Ba", "1a", 0, 0, 0], ["Ba", "2d", "1/3", "2/3", 0.32], ["Y", "1b", 0, 0, 0.5], ["Ti", "2d", "1/3", "2/3", 0.828], ["O", "3e", 0.5, 0, 0], ["O", "6i", 0.1767, 0.8233, 0.6842]], "relaxed_in": "r²SCAN", "starting_structure": "a calculated one from the Alexandria database"}, "ground_state": {"method": "r²SCAN", "program": "dft", "energy_above_hull_meV_per_atom": 44}, "notes_on_the_results": {"notes": ["By their coarse meshes of k-points, the list's energies can be several meV off.", "The polarisation is averaged over about 0.1 eV, and is negative since it favours the minority spin.", "The magnetic order is undecided, since the lowest states are too close to rank with confidence. One of them has opposed spins and no net moment, and the values are for another.", "This is the lowest state found from eight collinear starts. The list's distances and energies, per magnetic atom, are from rougher runs with fewer k-points, on the structure relaxed from parallel spins. With the full k-points, and relaxed only where that promised a gain, the best other state lies 0.9 meV per magnetic atom higher. The atoms that count as magnetic here are 1/3 of the O.", "The ground state's Fermi level lies about 0.2 eV below a gap of about 2.9 eV, with 1 hole between them for every 15 atoms. It is a half-metal, with its gap in the majority spin. The crystal's carriers and moments are those of holes in its anions' p bands. A functional without exact exchange spreads such holes too far, and so can a hybrid on the same symmetric structure. A real crystal would probably trap them, on single anions or in bonds between two, and not be a magnetic metal."]}}